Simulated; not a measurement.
{"formula": "Cs3NaU2Se6", "space_group": "C2/m", "property": "plasma frequency and Fermi velocity", "method": {"name": "r²SCAN+rVV10", "program": "The DFT code and BoltzTraP2 26.3.1", "known_error": "In our tests on 28 metals, its plasma frequencies missed the measured ones by 13% in the median and were mostly too high, most of all in the magnets Fe and FeSn, at 1.7 and 2.6 times the measured."}, "notes": ["BoltzTraP2 interpolated the bands from 1076 irreducible k-points. The sums over the Fermi surface are at 300 K, without spin–orbit coupling. The plasma frequency is Drude's, unscreened. All electrons are taken to have one mean free path λ, which isn't calculated. Correlations that make electrons heavier are left out.", "In reality an actinide's 5f bands are much changed by spin–orbit coupling and by correlation, which are left out, so these figures are only a rough guide wherever those bands reach the Fermi level.", "These are the figures of the magnetic order that is given, and can change much with that order.", "The remaining notes are on the crystal's structure and ground state.", "A partly filled 5f shell has several states in r²SCAN, and a calculation can end in one that is up to 0.1 eV per atom above the lowest, with another gap and another ranking of the magnetic orders.", "The ground state's moments on uranium are the spins alone, without the orbital moments that spin–orbit coupling brings. The real moments on uranium, and their order, may be quite different, or they may vanish.", "r²SCAN puts the filled 5f levels of uranium too high and the empty ones too low, which can close a gap, and then makes its magnetic order unreliable.", "The ground state's two gaps alone don't show whether spin–orbit coupling has inverted the bands.", "r²SCAN+rVV10 can give a metal moments that are too large, or that the real one lacks, and can choose the wrong order."], "caution": "Some of these results are doubtful; see the notes after them.", "structure": {"cell": {"a": 7.426, "b": 12.859, "c": 8.635, "beta": 106.41}, "sites": [["Cs", "2a", 0, 0, 0], ["Cs", "4g", 0, 0.3447, 0], ["Na", "2d", 0, 0.5, 0.5], ["U", "4h", 0, 0.1674, 0.5], ["Se", "4i", 0.2054, 0, 0.6837], ["Se", "8j", 0.2427, 0.3204, 0.6905]], "relaxed_in": "r²SCAN+rVV10", "starting_structure": "a calculated one from the Alexandria database"}, "values": {"plasma_frequency_eV": 0.34, "rms_fermi_velocity_1e5_m_per_s": 1.1, "resistivity_times_mean_free_path_1e-16_ohm_m2": 490, "lowest_plasma_frequency_eV": 0.06, "highest_plasma_frequency_eV": 0.47, "resistivity_times_mean_free_path_along_best_axis_1e-16_ohm_m2": 267, "resistivity_times_mean_free_path_along_worst_axis_1e-16_ohm_m2": null, "spin_polarisation_of_current_percent": 100}, "ground_state": {"method": "r²SCAN+rVV10", "program": "dft", "energy_above_hull_meV_per_atom": 0, "magnetic_order": "ferromagnetic", "kind_of_order_is_decided_in_this_method": false}, "notes_on_the_results": {"notes": ["Those differ slightly, which adds to the error of any difference between the runs, and can by itself fail a check.", "The plasma frequency is 0.47 eV along a, 0.36 along b and 0.06 normal to the ab plane, with a root mean square of 0.34.", "The resistivity times λ is 267 × 10⁻¹⁶ Ω m² along a, 434 along b and 12000 normal to the ab plane, with a harmonic mean of 490. A product of over 999 isn't given as a value, since it is only rough, and the k-mesh's noise can make it far too low.", "The mean plasma frequency is 0.34 eV for the majority spin and 0.00 eV for the minority spin, which add in squares. In these sums the two spins have 0.12 and 0.00 states per eV and atom. With one relaxation time, the current's spin polarisation is 100%, in favour of the majority spin.", "A plasma frequency under 0.2 eV may be mostly the k-mesh's noise.", "In this method it has few carriers, whose number rests on a slight overlap of the bands, so these figures are only rough.", "The remaining notes are on the crystal's structure and ground state.", "The magnetic order is undecided, since the states that were compared may fill their orbitals differently.", "The ground state's bands, in r²SCAN+rVV10, touch or overlap only slightly, and that functional can close a real gap."]}, "run_times": {"this_property": ["r²SCAN+rVV10 single point with band energies, 10 runs (12 atoms, 100 k-points, spin-polarised): from 28 s (bands at 63 k-points) to 1.8 min (bands at 538 k-points) on 16 vCPUs, summing to 10 min.", "r²SCAN+rVV10 single point with band energies, 8 runs (12 atoms, 100 k-points, spin-polarised): from 60 s (bands at 160 k-points) to 2.6 min (bands at 424 k-points) on 16 vCPUs, summing to 14 min.", "BoltzTraP2, band interpolation and Boltzmann transport, 4 runs (12 atoms, 4 bands): from 3 s (63 irreducible k-points) to 7 s (1,076 irreducible k-points) on 4 vCPUs (AMD EPYC), summing to 16 s.", "Together these used 6.4 vCPU-hours."]}}